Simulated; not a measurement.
{"formula": "Si3N4", "space_group": "P31c", "property": "point defect", "of": {"defect": "interstitial O"}, "method": {"name": "DD-RSH-CAM supercell at one k-point, with the atoms relaxed from where r²SCAN left them after a search in PBEsol, and corrected for its size, with r²SCAN's changes of energy in a larger supercell of 168 atoms", "program": "VASP 6.6.1, with our DFT code for the band gap and the permittivities, and pydefect 0.10.1 for the correction", "known_error": "This sort of defect wasn't checked systematically, but donors' levels deeper than 0.1 eV were 0.4 eV from measured ones on average, and anion vacancies' 0.2 eV; those tests had no larger supercell and no relaxation in the hybrid. This method failed a later check on impurities of many sorts, though it would have passed without the cases in Ge. It missed 6 of 24 measured levels, and we allowed at most a fifth. With each missed one put at a band edge, it was off by 19% of the gap on average, and a guess of mid-gap by 28%. That leaves out 82 more, which it hadn't settled or hadn't been run for. Of the 17 in hosts other than Ge it missed 3, and was off by 14%, against that guess's 25%."}, "notes": ["Charges from +2 to −2 were calculated, in a supercell of 84 atoms whose images lie 9.6 Å apart. There, at one mean-value k-point, away from Γ, VASP relaxed 29 defect structures with PBEsol, and then, with r²SCAN, the best at each charge that the defect held. A relaxation stops, often at its first step in the second functional, once it is predicted to gain under 4 meV more in the first or 8 meV in the second, and that gain is counted. One that runs out of steps may have up to 50 meV left. The size correction (after Kumagai and Oba) uses a static permittivity of 7.6 to 7.8 by axis.", "Each charge's spin was chosen at a k-point that splits degenerate levels, and in PBEsol unless another came close there, so a higher one may be the true one. Only its likeliest places were calculated, so a lower one may have been missed. Only the nearest neighbours are listed, so longer bonds may be left out.", "The remaining notes are on the crystal's structure and ground state.", "The gap in r²SCAN is typically 20 to 30% too narrow, by our tests."], "caution": "Some of these results are doubtful; see the notes after them.", "values": {"host_band_gap_eV": 7.29, "stable_charges": [1, 0, -2], "transition_levels": [{"charges": "+1/0", "above_valence_band_eV": 1.74, "below_conduction_band_eV": 5.55}, {"charges": "0/-2", "above_valence_band_eV": 3.37, "below_conduction_band_eV": 3.92}]}, "structure": {"cell": {"a": 7.752, "c": 5.62}, "sites": [["Si", "6c", 0.082, 0.5125, 0], ["Si", "6c", 0.0863, 0.8329, 0.2921], ["N", "2a", 0, 0, 0.2927], ["N", "2b", "1/3", "2/3", 0.9444], ["N", "6c", 0.0034, 0.6852, 0.0386], ["N", "6c", 0.0455, 0.3902, 0.2727]], "relaxed_in": "r²SCAN", "starting_structure": "a calculated one from the Materials Project"}, "ground_state": {"method": "r²SCAN", "program": "our DFT code", "energy_above_hull_meV_per_atom": 0, "magnetic_order": "none"}, "notes_on_the_results": {"notes": ["VASP then relaxed the perfect cell and five of the defect's structures in DD-RSH-CAM, on the same lattice. The perfect cell's atoms moved by up to 0.02 Å, which gained 0.03 eV, and the defect's structures were given the same moves beforehand. The valence-band top is the perfect cell's highest level, moved by r²SCAN's step from its k-point to the true top. The gap of 7.29 eV is DD-RSH-CAM's by our DFT code on r²SCAN's structure, plus the 0.02 eV by which relaxing widened it at the cell's k-point. DD-RSH-CAM's share of exact exchange falls from 100% at short range to 25% at long range, which is the inverse of the crystal's electronic permittivity, and is half way between at 0.3 Å.", "With r²SCAN, VASP also relaxed the states that are stable or nearly so in a larger supercell, of 168 atoms whose images lie 13.4 Å apart, and corrected them likewise. That changed their energies by +0.01 eV at +1, 0.00 eV at 0, +0.02 eV at −1 and +0.06 eV at −2. DD-RSH-CAM wasn't run in that cell, and its energies at those charges are given the same changes.", "As the Fermi level rises through the gap, the defect's charge goes from +1 to 0, then −2. (+1/0) lies 1.74 eV above the valence-band top and 5.55 eV below the conduction-band bottom. (0/−2) lies 3.37 eV above the valence-band top and 3.92 eV below the conduction-band bottom. It takes more than one electron at once (negative U), and there the charge −1 lies 0.23 eV higher.", "Counting from the valence-band top, the study from r²SCAN's energies, in HSE06's gap of 6.1 eV, has (+1/0) at 1.00 eV; (0/−2) at 2.65 eV. That puts (+1/0) 5.14 eV and (0/−2) 3.49 eV below HSE06's conduction-band bottom.", "At a charge of −2, it has 2 Si at 1.71 Å, and one N atom has moved 0.7 Å away from it. At a charge of 0, it has 1 N at 1.45 Å. At a charge of +1, with one unpaired electron and 83% of the atoms' spin on one O, it has 1 N at 1.37 Å.", "The defect's own relaxation in DD-RSH-CAM gained 0.27 eV at +2, 0.06 eV at +1, 0.03 eV at 0, 0.03 eV at −1 and 0.03 eV at −2.", "The following capture's numbers are only for information, and aren't settled, since one of its two states isn't counted as stable. At a charge of 0 the defect can capture an electron from the conduction-band bottom, which frees 3.70 eV. Its luminescence isn't settled, since with the atoms held the charge of −1 didn't stay on the defect, so these numbers are only for information. The atoms then rearrange, by 21.4 amu^½ Å in mass-weighted distance, and give 3.79 eV to phonons, which is more than that, so it gives off no light. Of that relaxation, 0.12 eV is the correction for the cell's size, mostly for the ions' polarisation beyond it. The motion and its forces are only those within the cell. An atom moves by 1.5 Å or more, so that distance is too long if a like site lies nearer. By the forces that set off that motion, the phonons' mean energy is 10 meV, and so the Huang–Rhys factor is 362. The two states' parabolas cross 0.00 eV up, which is the classical barrier to capture without light. Any error in DD-RSH-CAM's gap passes into these energies. This capture is at the level (0/−1), 3.60 eV above the valence-band top and 3.70 eV below the conduction-band bottom. That isn't among the levels above, since the state at a charge of −1 misses being stable by 0.23 eV where it comes nearest. In that state, with one unpaired electron and 66% of the atoms' spin on one O, it has 2 Si at 1.73 to 1.97 Å and 1 N at 2.00 Å.", "Another form of this crystal is 3 meV per atom lower, so this one may be unstable to a distortion that this supercell can't hold.", "The functionals r²SCAN, HSE06 and DD-RSH-CAM agree that this defect can turn positive (a donor level) or negative (an acceptor level), and that it is stable at a charge of +1, 0 and −2. A level counts here however deep it is, and needn't dope the crystal. Of the levels that can be compared, (+1/0) differs most: r²SCAN, HSE06 and DD-RSH-CAM put it 16%, 14% and 24% of the way up their gaps, and differ by 10% of the gap. These results aren't independent: each hybrid starts from r²SCAN's structures and spins and tries no other charge, and r²SCAN takes HSE06's band edges.", "Across a series of dopants between the atoms in this crystal, r²SCAN, HSE06 and DD-RSH-CAM agree on the trend of the levels that all three give as values. Among 6 dopants, 23 pairs of those levels have the same charges and lie at least 5% of the gap apart in some functional, and all three put 23 of these pairs in the same order. That leaves out any level that one of them doesn't settle, on which they may agree less. On whether a dopant can turn positive, negative, both or neither anywhere in the gap, they agree for 6 of the 6 whose stable charges all three give."]}, "run_times": {"this_property": ["Our DFT code, r²SCAN DFPT permittivity and Born charges with their ground state (28 atoms, 36 k-points, further k-points of its own for the field's response): 18 s on 16 vCPUs (AMD EPYC).", "Our DFT code, RPA@r²SCAN dielectric matrix at one q-point with its ground state (28 atoms, 2 k-points, 1,220 empty bands, 150 eV screening cutoff): 26 s on 16 vCPUs (AMD EPYC).", "Our DFT code, DD-RSH-CAM single point (28 atoms, 24 k-points): 44 s on 16 vCPUs (AMD EPYC).", "Our DFT code, DD-RSH-CAM's screened stand-in single point with band energies (28 atoms, 24 k-points, bands at 1 k-point): 56 s on 16 vCPUs (AMD EPYC).", "Our DFT code, r²SCAN single point (28 atoms, 36 k-points): 8 s on 4 vCPUs (AMD EPYC).", "Our DFT code, HSE06 single point with band energies (28 atoms, 24 k-points, bands at 1 k-point): 51 s on 16 vCPUs (AMD EPYC).", "Our DFT code, r²SCAN single point with band energies (28 atoms, 80 k-points, bands at 4 k-points): 10 s on 4 vCPUs (AMD EPYC).", "Our DFT code, r²SCAN DFPT Γ-point phonons, permittivity and Born charges with their ground state (28 atoms, 36 k-points, further k-points of its own for the field's response): 52 s on 16 vCPUs (AMD EPYC).", "pydefect, finite-size charge corrections, 33 runs: 2 to 4 s each on 4 vCPUs, summing to 79 s.", "Its runs, timed or not, include those on the perfect crystal, and the semilocal search for the defect's structures."]}}